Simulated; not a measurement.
{"film": "amorphous InGaZnO₄ of low density (5.24 g/cm³)", "defect": "two H in an oxygen vacancy", "method": "Plane-wave PAW DFT in VASP 6.6.1, with the potentials In_d, Ga_d_GW, Zn, O and H, at 450 eV, in a periodic amorphous cell of about 72 metal atoms, made self-consistent at the one k-point (¼, ¼, ¼). Each run begins with a rough one in PBEsol, which in a charged cell gives a BRMIX warning, as it starts from neutral atoms. Every run is a single point at a structure that r²SCAN relaxed in our DFT code, in a cell that a learned potential had quenched. A defect's structure is a minimum from a search about one site. It needn't be the lowest there, nor its charge the stable one. The cell has one defect for about 100 O, and a uniform background cancels any charge. Its O are matched to the perfect film's by the least movement, which also names any vacant site, and a distance from the defect is from the nearest of that site and its H. r²SCAN and LAK are meta-GGAs, and HSE06 is a screened hybrid. A quadrupole coupling, as NMR sees it, is C_Q = eQV_zz/h, where V_zz is the largest principal value in size of the electric field gradient at the nucleus, with the atoms at rest and no spin. η is that tensor's asymmetry, from 0 to 1, and near 1 the sign of C_Q means little. Q is 2.85783 for ²H, −25.58 for ¹⁷O, 772 for ¹¹⁵In, 107 for ⁷¹Ga and 122 for ⁶⁷Zn, in mb (Pyykkö, Mol. Phys. 116, 1328, 2018), the last good to 8%. The cores are frozen, so their polarisation is left out. The atoms described are any H, any hydroxyl's O, the nearest metal to any H on metal and, where electrons are trapped, the nearby metal or pair of metals whose spheres gain most s electrons in r²SCAN. Beside an H, those must also match the metals that hold the electrons in our DFT code. If that leaves no O or no metal, the most changed one is added, which is that within 4 Å whose 1s level the defect moves most, up or down. In, Ga and Zn count as bonded to O within 2.65, 2.35 and 2.5 Å, and to H within 2.45, 2.2 and 2.25, and H to O within 1.3.", "film's_making": "The film is modelled by 8 cubic, periodic and stoichiometric cells of 168 atoms, with no surface and no hydrogen of their own. A learned potential cooled each from a melt, at 10 K/ps from 1,900 to 700 K, in a swollen box that it then released, which left it less dense, with wider voids. r²SCAN relaxed the cells to zero pressure, though a cube keeps a shear stress of about 1 GPa, and aged them: it put a vacancy (neutral, and +2) or a proton at each O, or a hydride beside each metal atom, relaxed, undid that and relaxed again, and kept any form that was over 0.04 eV lower with no O–O or metal–metal bond. A wider search can still find lower ones. A sputtered or ALD film isn't made so, and its structure may differ.", "known_errors": "Against PySCF's r²SCAN with all electrons in 11 small molecules, the gradients at In, Ga and Zn were on average 10 to 12% too small with the usual potentials, and 2 to 4% with semicore ones, which free the next s and p shells. With either they were about 4% too small at O, and 3% too large at H. In four cells of amorphous InGaZnO₄, semicore potentials raised In's by 10%, Ga's by 9% and Zn's by 4%. No value here is corrected for that. In five defects' cells with the usual potentials, a cutoff of 600 eV or four k-points moved an element's in r²SCAN by under 1% on average. No larger cell was tried, and no second code has repeated a film.", "lab_check": "Against seven measured couplings of Zn, Ga and O in crystalline oxides and hydroxides, r²SCAN's median miss was 20%, which misses our bar of 15%, LAK's 20% and HSE06's 18%. r²SCAN's were 20 to 26% too small at three Ga, 43% at the one Zn, and up to 17% too large at three O. With semicore potentials, which we tried afterwards, its median miss was 18%. We found none at In or H, or in a film.", "series": "Quadrupole couplings: pairs of H in oxygen vacancies in amorphous InGaZnO₄ of low density (5.24 g/cm³)", "cell": {"name": "cell 6, site 159", "atoms_with_no_defect": "In24 Ga24 Zn24 O96", "side_Å": 13.49, "film's_density_g/cm³": 5.24}, "charge": "+2", "hydrogen_is": "one H on metal and a hydroxyl", "metals_about_the_vacant_site_in_the_perfect_film": "In2Ga", "atoms_within_4_Å_of_the_defect_or_described_below,_by_their_numbers_in_this_cell,_xyz_in_Å": "the vacant site: 0.13 0.00 -0.30; H 167: 0.00 0.00 0.00; H 168: -0.79 0.63 -2.18; O 119: -0.03 0.75 -2.78; Ga 46: -1.14 -1.14 0.20; In 19: 2.12 0.20 0.84; O 154: -2.12 -1.13 -1.35; In 9: 1.51 -0.61 -2.23; O 79: 2.25 -1.62 -0.31; O 115: 2.41 1.13 -1.16; In 7: 0.07 2.74 -3.67; O 76: -1.86 -0.93 1.86; Ga 34: -2.18 0.44 -4.65; O 129: -0.39 -2.82 0.46; O 74: -3.43 0.61 -3.32; O 152: 1.15 -0.07 2.68; O 159: -0.49 3.45 -1.32; Zn 60: -1.45 -2.19 -2.85; O 132: -1.70 2.27 -4.59; O 124: 0.41 -2.38 -2.27; O 108: -1.35 -1.21 -4.63; Ga 28: -3.77 -0.40 -1.81; O 149: 1.80 2.35 1.24; Ga 44: 1.05 -3.08 -0.70; O 162: -3.44 2.43 -1.14; In 5: 1.51 3.12 -0.77; Ga 43: -2.13 3.49 -0.51; Zn 51: -3.84 2.56 -3.10; In 17: 0.90 2.08 3.07; In 22: -0.84 -0.27 3.75; O 146: -1.08 1.76 3.40", "nuclei": [{"nucleus": "²H of atom 167", "is": "an H on metal", "neighbours_(and_how_many_O_each_metal_has)": "Ga at 1.62 Å (3 O), In at 2.29 Å (5 O); nearest O at 2.75 and 2.79 Å", "C_Q_MHz": {"r²SCAN": 0.065, "LAK": 0.068, "HSE06": 0.067}, "η": {"r²SCAN": 0.07, "LAK": 0.06, "HSE06": 0.07}}, {"nucleus": "²H of atom 168", "is": "a hydroxyl's H", "neighbours_(and_how_many_O_each_metal_has)": "nearest O at 0.969 and 2.35 Å; its O has In at 2.12 Å (5 O), In at 2.19 Å (6 O)", "C_Q_MHz": {"r²SCAN": 0.291, "LAK": 0.291, "HSE06": 0.292}, "η": {"r²SCAN": 0.07, "LAK": 0.07, "HSE06": 0.07}}, {"nucleus": "¹⁷O of atom 119", "is": "a hydroxyl's O", "neighbours_(and_how_many_O_each_metal_has)": "In at 2.12 Å (5 O), In at 2.19 Å (6 O); H at 0.969 Å", "from_the_defect_Å": 0.97, "in_the_perfect_film": "Ga at 1.95 Å (5 O), In at 2.07 Å (5 O), In at 2.07 Å (6 O)", "moved_from_there_Å": 0.62, "in_the_perfect_film_in_r²SCAN": {"C_Q_MHz": 5.43, "η": 0.46}, "C_Q_MHz": {"r²SCAN": 6.97, "LAK": -6.91, "HSE06": 7.11}, "η": {"r²SCAN": 0.9, "LAK": 0.97, "HSE06": 0.85}}, {"nucleus": "⁷¹Ga of atom 46", "is": "the nearest metal to an H on metal", "neighbours": "O at 1.82, 1.83 and 1.86 Å; H at 1.62 Å; nearest metal Ga at 3.06 Å", "from_the_defect_Å": 1.62, "in_the_perfect_film": "O at 1.82, 1.83, 1.85 and 1.87 Å; nearest metal Ga at 3.04 Å", "moved_from_there_Å": 0.1, "in_the_perfect_film_in_r²SCAN": {"C_Q_MHz": 12.6, "η": 0.35}, "C_Q_MHz": {"r²SCAN": 10.4, "LAK": 10.3, "HSE06": 10.7}, "η": {"r²SCAN": 0.8, "LAK": 0.85, "HSE06": 0.85}}], "other_atoms_within_4_Å": {"columns": "the atom (and its neighbours), its distance from the defect in Å, C_Q in MHz in the perfect film in r²SCAN, the same here in r²SCAN, LAK and HSE06, and η here in r²SCAN", "rows": ["In 19 (5 O and 1 H, was 6 O) 2.29 100 -149 -148 -158 0.38", "O 154 (Ga2Zn) 2.35 5.35 5.08 4.67 5.25 0.70", "In 9 (5 O) 2.44 93 247 244 259 0.87", "O 79 (In3Ga, was In2Ga) 2.66 3.98 2.73 2.54 2.90 0.95", "O 115 (In3Ga) 2.68 -2.41 2.47 2.37 2.58 0.69", "In 7 (6 O) 2.72 297 -270 -269 -286 0.48", "O 76 (InGa2) 2.79 5.06 5.04 4.70 5.26 0.65", "Ga 34 (4 O, was 5 O) 2.85 -8.1 27.3 27.4 28.3 0.11", "O 129 (InGa2) 2.88 4.88 4.83 4.41 5.07 0.18", "O 74 (Ga2Zn) 2.88 5.17 5.47 5.10 5.63 0.60", "O 152 (In4) 2.92 3.09 3.42 3.20 3.62 0.71", "O 159 (In2GaZn) 2.97 -4.23 -4.01 -3.68 -4.26 0.69", "Zn 60 (4 O) 2.97 26.5 19.6 20.0 20.0 0.63", "O 132 (In2Ga, was In2GaZn) 3.06 -1.97 3.28 3.05 3.49 0.35", "O 124 (InGaZn) 3.10 5.18 5.31 5.03 5.43 0.10", "O 108 (Ga2Zn) 3.12 4.43 -4.74 -4.51 -4.90 0.88", "Ga 28 (4 O) 3.17 -14.2 15.8 15.8 16.4 0.95", "O 149 (In3Zn) 3.21 -2.66 -2.37 -2.11 -2.58 0.94", "Ga 44 (4 O) 3.24 -18.2 -22.7 -22.7 -23.8 0.65", "O 162 (InGaZn, was InGaZn2) 3.37 3.68 3.63 3.30 3.84 0.29", "In 5 (5 O) 3.45 -124 185 183 194 0.78", "Ga 43 (4 O) 3.58 -24.9 23.4 23.5 24.4 0.87", "Zn 51 (4 O, was 5 O) 3.73 17.0 16.6 17.0 16.8 0.66", "In 17 (5 O) 3.81 226 227 224 237 0.65", "In 22 (6 O) 3.85 145 176 174 186 0.23", "O 146 (In3) 3.98 5.70 5.64 5.12 5.97 0.47"]}, "run_times": ["r²SCAN ground state, with core levels and field gradients, in VASP, 2 runs (168 to 169 atoms): 614 to 827 s each on 16 vCPUs (AMD EPYC, Intel Xeon).", "LAK ground state, with core levels and field gradients, in VASP (169 atoms): 955 s on 16 vCPUs (Intel Xeon).", "HSE06 ground state, with core levels and field gradients, in VASP (169 atoms): 3,318 s on 16 vCPUs (Intel Xeon)."]}